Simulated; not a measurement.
{"molecule": "TiClI", "what": "How chloroiodotitanium ionises, takes up an electron and breaks into ions, in the gas", "formula": "ClITi", "about": "Each species is calculated as one molecule in vacuum, in its lowest form found. Molecules are chosen to fill series, and some have never been made.", "series": ["The ions of MClI, in the gas", "The ions of TiClX, in the gas", "The ions of TiClₙI, in the gas", "The ions of TiCl₂₋ₙIₙ, in the gas", "Ions by the loss of Cl from MClI, in the gas", "Ions by the loss of Cl from TiClX, in the gas", "Ions by the loss of Cl from TiClₙI, in the gas", "Ions by the loss of I from MClI, in the gas", "Ions by the loss of X from TiClX, in the gas", "Ions by the loss of I from TiClₙI, in the gas"], "method": {"program": "PySCF 2.15.1, with density fitting. Our own code converges most of its orbitals, by direct minimisation, moves the atoms, and does some of its sums in a faster order.", "structures": "Relaxed in ωB97X-D3(BJ) and def2-TZVP (def2-SVP on C and H past 12 atoms), with core potentials beyond Kr, and with diffuse s and p functions for an anion. Differences of its forces gave the harmonic vibrations. Hirshfeld's charges and spins rest on spherical, spin-restricted Hartree–Fock atoms in their ground configurations, with fractional fillings.", "search": "A neutral's shapes, conformers and spins were searched with the learned potential OrbMol-v2, and then with DFT. Each ion was relaxed in its likely spins, first in def2-SVP, from the neutral's structure, from forms that the potential proposed and, with up to 8 atoms, from stretched and bent ones. It's the lowest form that any start reached, even if its bonds changed. Other isomers weren't searched for, and may lie lower.", "energies": "Differences of single points on those structures, with all electrons and scalar relativity (X2C), in x2c-TZVPPall with diffuse s, p and d functions (on H, x2c-TZVPall with a diffuse s). Each electronic state is the lowest found in ωB97X-D3(BJ), and the other methods start from it. Open shells are unrestricted, and so is a singlet where that was found to lower it. The main method is ωB97M-V, whose VV10 term is added after convergence, and B2GP-PLYP is a double hybrid. Each species has the spin that is lowest in ωB97M-V, unless all three other functionals put another lower. PBE0, and r²SCAN more so, tend to spread a hole or an extra electron too widely, which makes such ions too stable. An anion counts only if it holds its electron, in ωB97M-V and at its own structure, since the energy of one that doesn't depends on the basis.", "CCSD(T)": "On BHandHLYP's determinant of the same state, in x2c-QZVPPall with diffuse s to f functions (on H, x2c-TZVPPall with diffuse s and p). The empty orbitals are cut to the natural ones with fillings over about 10⁻⁴, and MP2 adds the rest. The valence is correlated, with the outer core of groups 1 to 12 and the filled d shell of groups 13 and 14. It isn't extrapolated to a complete basis.", "shared_terms": "Every method's value includes the same spin–orbit shift, from two-component X2C with Boettger's screening, in a split-valence basis, with 30% exact and 70% non-collinear Slater exchange, whose spin part is scaled where a transition metal's spin would otherwise change. In tests that scaling itself lowered a state by up to 0.14 eV (2% of an ionisation energy), and which states had it isn't recorded. The shift can also miss much of a degenerate level's lowering, which matters most in small radicals of heavy metals. Adiabatic values and thresholds are for 0 K, with the same unscaled zero-point energies. Vertical ones have none. An affinity is positive where the anion lies below the neutral.", "neutrals_whose_search_was_refined_in_PBE0-D3(BJ)_in_dft": ["TiI", "TiCl"]}, "checks_against_measurements": ["On 24 measured vertical ionisation energies of transition metals' compounds (d⁰ and d¹⁰ halides and oxides, metallocenes and two carbonyls), ωB97M-V is off by a mean of 0.22 eV (2.3%), which passes the limit of 5% that was set beforehand, as do its trends. Its mean signed error is -0.7%, and its largest is 0.64 eV. Its differences between related molecules are 32% off, and 27 of the 30 that are clearly not zero have the right sign. The other methods' mean errors are PBE0-D3(BJ) 3.5% on 24, r²SCAN-D4 4.2% on 24, B2GP-PLYP-D3(BJ) 4.2% on 24, CCSD(T) 1.6% on 16.", "On 23 measured adiabatic ionisation energies of transition metals' compounds (small oxides, carbonyls, Cp compounds and three monofluorides), ωB97M-V is off by a mean of 0.22 eV (2.9%), which passes the limit of 5% that was set beforehand, as do its trends. It had no case like this one, so this counts as unchecked.", "On 36 measured adiabatic electron affinities of transition metals' compounds (mostly oxides and carbonyls, with only two halides), ωB97M-V is off by a mean of 0.20 eV (9.8%), which passes the limit of 12% that was set beforehand, as do its trends. It had no case like this one, so this counts as unchecked.", "On 14 measured vertical detachment energies (two thirds of them of metal halides' closed-shell anions), ωB97M-V is off by a mean of 0.13 eV (2.7%), but that is too few to judge. It gave no value for 1 more. Its mean signed error is -2.0%, and its largest is 0.22 eV. Its differences between related molecules are 17% off, and 5 of the 5 that are clearly not zero have the right sign. The other methods' mean errors are PBE0-D3(BJ) 11.1% on 14, r²SCAN-D4 15.0% on 14, B2GP-PLYP-D3(BJ) 5.4% on 14, CCSD(T) 1.2% on 14.", "On 16 measured thresholds of dissociative ionisation (of halomethanes, three hydrides and three carbonyls), ωB97M-V is off by a mean of 0.25 eV (2.1%), which passes the limit of 3% that was set beforehand, as do its trends. It had no case like this one, so this counts as unchecked.", "Vertical affinities and the other thresholds have no check of their own."], "check_of_the_search": "120 of these molecules, of up to 25 atoms, were drawn at random and calculated again from other starts, with twice the search. Of 63 main-group ones, 59 kept their ionisation energies and adiabatic affinity within 0.05 eV (about 0.5% of an ionisation energy), and in 1 a value changed by over 0.2 eV or only one search found the ion. Of 57 with a transition metal, 54 kept their ionisation energies and adiabatic affinity within 0.05 eV (about 0.5% of an ionisation energy), and in none a value changed by over 0.2 eV or only one search found the ion.", "check_in_a_second_code": "Psi4 1.11 repeated ωB97M-V's single points for 56 small molecules drawn at random, from its own first guess and with no search for the electronic state. Of 99 adiabatic ionisation energies and affinities, 88 agree within 0.02 eV (about 0.2% of an ionisation energy, or 1% of an affinity), and 9 differ by over 0.1 eV. In 8 of those Psi4's total energies are the higher, as they would be if it stopped in a higher state. The median difference is 0.3 meV. ", "doubts": ["ωB97X-D3(BJ)'s bonds from iodine to heavy atoms are often 1 to 2% shorter than PBE0-D3(BJ)'s, and probably too short and stiff. We estimate that this lowers every method's vertical affinity and detachment energy by about 0.05 eV for each iodine, and by up to 0.3 eV (10 to 17%) in SnI4.", "Some of these results are doubtful; see the notes after them."], "ionisation": {"vertical_ionisation_energy": {"eV": {"ωB97M-V": 8.36, "PBE0-D3(BJ)": 8.2, "r²SCAN-D4": 8.05, "B2GP-PLYP-D3(BJ)": 8.18, "CCSD(T)": 8.23}, "agreement": "They agree on its sign, and span 0.31 eV (4% of ωB97M-V's).", "of_which_eV": {"spin–orbit": -0.02}}, "adiabatic_ionisation_energy": {"eV": {"ωB97M-V": 8.08, "PBE0-D3(BJ)": 7.92, "r²SCAN-D4": 7.76, "B2GP-PLYP-D3(BJ)": 7.91, "CCSD(T)": 7.93}, "agreement": "They agree on its sign, and span 0.32 eV (4% of ωB97M-V's).", "of_which_eV": {"zero-point": 0.02, "spin–orbit": -0.02}}, "the_ion's_relaxation_from_the_neutral's_structure_in_ωB97M-V_eV": -0.3, "the_orbital_that_is_emptied_in_ωB97M-V": {"percent_on": {"Ti 3d": 62, "Ti 4s": 30}, "rms_radius_Å": 1.4, "without_that_electron_it_is_a": "doublet"}}, "attachment": {"vertical_electron_affinity": {"eV": {"ωB97M-V": 1.25, "PBE0-D3(BJ)": 1.37, "r²SCAN-D4": 1.41, "B2GP-PLYP-D3(BJ)": 1.2, "CCSD(T)": 1.18}, "agreement": "They agree on its sign, and span 0.23 eV (18% of ωB97M-V's).", "of_which_eV": {"spin–orbit": -0.01}}, "adiabatic_electron_affinity": {"eV": {"ωB97M-V": 1.46, "PBE0-D3(BJ)": 1.53, "r²SCAN-D4": 1.58, "B2GP-PLYP-D3(BJ)": 1.38, "CCSD(T)": 1.34}, "agreement": "They agree on its sign, and span 0.24 eV (16% of ωB97M-V's).", "of_which_eV": {"zero-point": 0.01, "spin–orbit": -0.01}}, "anion's_vertical_detachment_energy": {"eV": {"ωB97M-V": 1.59, "PBE0-D3(BJ)": 1.71, "r²SCAN-D4": 1.76, "B2GP-PLYP-D3(BJ)": 1.54, "CCSD(T)": 1.52}, "agreement": "They agree on its sign, and span 0.24 eV (15% of ωB97M-V's).", "of_which_eV": {"spin–orbit": -0.01}}, "the_ion's_relaxation_from_the_neutral's_structure_in_ωB97M-V_eV": -0.2, "the_extra_electron's_orbital_in_the_relaxed_anion_in_ωB97M-V": {"percent_on": {"Ti 3d": 94}, "rms_radius_Å": 1.2, "without_that_electron_it_is_a": "triplet"}}, "breaking": {"a_threshold_is": "The least energy that an electron has to bring, for two parts at rest in their lowest forms. An ion can appear later than that, since no barrier or rate of breaking is calculated, and attachment happens only at the molecule's resonances, which aren't calculated either. A negative threshold means that the step gives out energy. To break a bond into neutrals or an ion pair, an electron usually has to excite the molecule first, which can take several eV more than the energy given. Only the breaks that are listed were calculated, and another, such as one within a ligand or the loss of H2 or HX, may need less.", "breaks": [{"parts": [{"species": "TiI", "name": "titanium monoiodide", "spins": {"TiI": "quartet", "TiI⁺": "triplet", "TiI⁻": "triplet"}, "in_ωB97M-V_eV": {"adiabatic ionisation energy": 6.82, "adiabatic electron affinity": 1.31}}, {"species": "Cl", "name": "chlorine atom", "spins": {"Cl": "doublet", "Cl⁺": "triplet", "Cl⁻": "singlet"}, "in_ωB97M-V_eV": {"adiabatic ionisation energy": 12.99, "adiabatic electron affinity": 3.59}}], "thresholds": [{"bond dissociation energy at 0 K": "TiClI → TiI + Cl", "eV": {"ωB97M-V": 5.0, "PBE0-D3(BJ)": 4.93, "r²SCAN-D4": 4.97, "B2GP-PLYP-D3(BJ)": 5.05, "CCSD(T)": 5.16}, "agreement": "They agree on its sign, and span 0.23 eV (5% of ωB97M-V's).", "of_which_eV": {"zero-point": -0.03, "spin–orbit": -0.04}}, {"dissociative ionisation": "e⁻ + TiClI → TiI⁺ + Cl + 2 e⁻", "eV": {"ωB97M-V": 11.83, "PBE0-D3(BJ)": 11.79, "r²SCAN-D4": 11.87, "B2GP-PLYP-D3(BJ)": 11.8, "CCSD(T)": 11.91}, "agreement": "They agree on its sign, and span 0.12 eV (1% of ωB97M-V's).", "of_which_eV": {"zero-point": -0.02, "spin–orbit": -0.06}, "dissociation_energy_of_TiClI⁺_into_these_in_ωB97M-V_eV": 3.75}, {"dissociative ionisation": "e⁻ + TiClI → TiI + Cl⁺ + 2 e⁻", "eV": {"ωB97M-V": 17.99, "PBE0-D3(BJ)": 17.9, "r²SCAN-D4": 18.0, "B2GP-PLYP-D3(BJ)": 17.94, "CCSD(T)": 18.06}, "agreement": "They agree on its sign, and span 0.16 eV (1% of ωB97M-V's).", "of_which_eV": {"zero-point": -0.03, "spin–orbit": -0.01}, "dissociation_energy_of_TiClI⁺_into_these_in_ωB97M-V_eV": 9.91}, {"dissociative attachment": "e⁻ + TiClI → TiI⁻ + Cl", "eV": {"ωB97M-V": 3.69, "PBE0-D3(BJ)": 3.82, "r²SCAN-D4": 3.96, "B2GP-PLYP-D3(BJ)": 3.77, "CCSD(T)": 3.71}, "agreement": "They agree on its sign, and span 0.27 eV (7% of ωB97M-V's).", "of_which_eV": {"zero-point": -0.03, "spin–orbit": -0.03}, "dissociation_energy_of_TiClI⁻_into_these_in_ωB97M-V_eV": 5.15}, {"dissociative attachment": "e⁻ + TiClI → TiI + Cl⁻", "eV": {"ωB97M-V": 1.42, "PBE0-D3(BJ)": 1.41, "r²SCAN-D4": 1.4, "B2GP-PLYP-D3(BJ)": 1.54, "CCSD(T)": 1.63}, "agreement": "They agree on its sign, and span 0.23 eV (16% of ωB97M-V's).", "of_which_eV": {"zero-point": -0.03, "spin–orbit": 0.0}, "dissociation_energy_of_TiClI⁻_into_these_in_ωB97M-V_eV": 2.87}, {"ion pair": "e⁻ + TiClI → TiI⁺ + Cl⁻ + e⁻", "eV": {"ωB97M-V": 8.24, "PBE0-D3(BJ)": 8.27, "r²SCAN-D4": 8.3, "B2GP-PLYP-D3(BJ)": 8.29, "CCSD(T)": 8.39}, "agreement": "They agree on its sign, and span 0.15 eV (2% of ωB97M-V's).", "of_which_eV": {"zero-point": -0.02, "spin–orbit": -0.02}}]}, {"parts": [{"species": "TiCl", "name": "titanium monochloride", "spins": {"TiCl": "quartet", "TiCl⁺": "triplet", "TiCl⁻": "triplet"}, "in_ωB97M-V_eV": {"adiabatic ionisation energy": 6.91, "adiabatic electron affinity": 1.16}}, {"species": "I", "name": "iodine atom", "spins": {"I": "doublet", "I⁺": "triplet", "I⁻": "singlet"}, "in_ωB97M-V_eV": {"adiabatic ionisation energy": 10.32, "adiabatic electron affinity": 2.92}}], "thresholds": [{"bond dissociation energy at 0 K": "TiClI → TiCl + I", "eV": {"ωB97M-V": 3.52, "PBE0-D3(BJ)": 3.56, "r²SCAN-D4": 3.57, "B2GP-PLYP-D3(BJ)": 3.7, "CCSD(T)": 3.69}, "agreement": "They agree on its sign, and span 0.18 eV (5% of ωB97M-V's).", "of_which_eV": {"zero-point": -0.02, "spin–orbit": -0.29}}, {"dissociative ionisation": "e⁻ + TiClI → TiCl⁺ + I + 2 e⁻", "eV": {"ωB97M-V": 10.43, "PBE0-D3(BJ)": 10.62, "r²SCAN-D4": 10.75, "B2GP-PLYP-D3(BJ)": 10.66, "CCSD(T)": 10.69}, "agreement": "They agree on its sign, and span 0.32 eV (3% of ωB97M-V's).", "of_which_eV": {"zero-point": -0.01, "spin–orbit": -0.29}, "dissociation_energy_of_TiClI⁺_into_these_in_ωB97M-V_eV": 2.35}, {"dissociative ionisation": "e⁻ + TiClI → TiCl + I⁺ + 2 e⁻", "eV": {"ωB97M-V": 13.84, "PBE0-D3(BJ)": 13.92, "r²SCAN-D4": 13.95, "B2GP-PLYP-D3(BJ)": 13.97, "CCSD(T)": 13.94}, "agreement": "They agree on its sign, and span 0.13 eV (1% of ωB97M-V's).", "of_which_eV": {"zero-point": -0.02, "spin–orbit": -0.5}, "dissociation_energy_of_TiClI⁺_into_these_in_ωB97M-V_eV": 5.76}, {"dissociative attachment": "e⁻ + TiClI → TiCl⁻ + I", "eV": {"ωB97M-V": 2.35, "PBE0-D3(BJ)": 2.59, "r²SCAN-D4": 2.68, "B2GP-PLYP-D3(BJ)": 2.57, "CCSD(T)": 2.4}, "agreement": "They agree on its sign, and span 0.33 eV (14% of ωB97M-V's).", "of_which_eV": {"zero-point": -0.02, "spin–orbit": -0.29}, "dissociation_energy_of_TiClI⁻_into_these_in_ωB97M-V_eV": 3.81}, {"dissociative attachment": "e⁻ + TiClI → TiCl + I⁻", "eV": {"ωB97M-V": 0.59, "PBE0-D3(BJ)": 0.6, "r²SCAN-D4": 0.56, "B2GP-PLYP-D3(BJ)": 0.79, "CCSD(T)": 0.75}, "agreement": "They agree on its sign, and span 0.23 eV (39% of ωB97M-V's).", "of_which_eV": {"zero-point": -0.02, "spin–orbit": 0.02}, "dissociation_energy_of_TiClI⁻_into_these_in_ωB97M-V_eV": 2.05}, {"ion pair": "e⁻ + TiClI → TiCl⁺ + I⁻ + e⁻", "eV": {"ωB97M-V": 7.51, "PBE0-D3(BJ)": 7.65, "r²SCAN-D4": 7.74, "B2GP-PLYP-D3(BJ)": 7.75, "CCSD(T)": 7.75}, "agreement": "They agree on its sign, and span 0.24 eV (3% of ωB97M-V's).", "of_which_eV": {"zero-point": -0.01, "spin–orbit": 0.02}}]}], "notes": ["In ωB97M-V the lowest dissociative ionisation here is e⁻ + TiClI → TiCl⁺ + I + 2 e⁻, at 10.43 eV. It's the lowest in the other methods too.", "In ωB97M-V the lowest dissociative attachment here is e⁻ + TiClI → TiCl + I⁻, at 0.59 eV. It's the lowest in the other methods too."]}, "structures": [{"species": "TiClI", "spin": "triplet", "⟨S²⟩_in_ωB97M-V": 2.0, "spins_relaxed": ["singlet", "triplet"], "electronic_energies_of_other_low_spins_over_this_one_eV": {"singlet": {"ωB97M-V": 0.36, "PBE0-D3(BJ)": 0.41, "r²SCAN-D4": 0.47, "B2GP-PLYP-D3(BJ)": 0.45, "note": "This is a mixture of spins (⟨S²⟩ is 1.00 in ωB97M-V), so the pure singlet's gap may differ much. It's probably about twice as large."}}, "starts_relaxed": {"by the learned potential": 18, "by DFT": 10}, "in_ωB97X-D3(BJ)": {"parts": [{"part": "Ti", "count": 1, "Hirshfeld_charge_e": 0.45, "Hirshfeld_spin": 1.97}, {"part": "Cl", "count": 1, "distances_Å": {"Ti–Cl": 2.247}, "Hirshfeld_charge_e": -0.25, "Hirshfeld_spin": 0.02}, {"part": "I", "count": 1, "distances_Å": {"Ti–I": 2.583}, "Hirshfeld_charge_e": -0.2, "Hirshfeld_spin": 0.01}], "angles_degrees": {"Cl–Ti–I": [179]}, "zero_point_energy_eV": 0.044, "harmonic_wavenumbers_cm⁻¹": "18 25 222 446", "atoms_Å": "Ti 0.000 0.000 0.000; Cl -1.834 0.587 1.160; I 2.111 -0.644 -1.342"}}, {"species": "TiClI⁺", "spin": "doublet", "⟨S²⟩_in_ωB97M-V": 0.76, "spins_relaxed": ["doublet", "quartet"], "starts_relaxed": {"by the learned potential": 22, "by DFT": 8}, "in_ωB97X-D3(BJ)": {"parts": [{"part": "Ti", "count": 1, "Hirshfeld_charge_e": 0.86, "Hirshfeld_spin": 1.05}, {"part": "Cl", "count": 1, "distances_Å": {"Ti–Cl": 2.123}, "Hirshfeld_charge_e": -0.01, "Hirshfeld_spin": -0.01}, {"part": "I", "count": 1, "distances_Å": {"Ti–I": 2.452}, "Hirshfeld_charge_e": 0.15, "Hirshfeld_spin": -0.04}], "angles_degrees": {"Cl–Ti–I": [122]}, "zero_point_energy_eV": 0.059, "harmonic_wavenumbers_cm⁻¹": "71 346 540", "atoms_Å": "Ti 0.000 0.000 0.000; Cl -1.532 1.424 0.361; I 1.736 0.387 -1.688"}}, {"species": "TiClI⁻", "spin": "quartet", "⟨S²⟩_in_ωB97M-V": 3.75, "spins_relaxed": ["doublet", "quartet"], "electronic_energies_of_other_low_spins_over_this_one_eV": {"doublet": {"ωB97M-V": -0.04, "PBE0-D3(BJ)": 0.28, "r²SCAN-D4": 0.31, "B2GP-PLYP-D3(BJ)": 0.18}}, "starts_relaxed": {"by the learned potential": 36, "by DFT": 14}, "in_ωB97X-D3(BJ)": {"parts": [{"part": "Ti", "count": 1, "Hirshfeld_charge_e": -0.11, "Hirshfeld_spin": 2.86}, {"part": "Cl", "count": 1, "distances_Å": {"Ti–Cl": 2.372}, "Hirshfeld_charge_e": -0.44, "Hirshfeld_spin": 0.06}, {"part": "I", "count": 1, "distances_Å": {"Ti–I": 2.729}, "Hirshfeld_charge_e": -0.46, "Hirshfeld_spin": 0.08}], "angles_degrees": {"Cl–Ti–I": [179]}, "zero_point_energy_eV": 0.036, "harmonic_wavenumbers_cm⁻¹": "33 33 170 346", "atoms_Å": "Ti 0.000 0.000 0.000; Cl -0.408 1.021 2.102; I 0.449 -1.157 -2.431"}}], "notes_on_the_results": {"doubts": ["The spin–orbit shift, which is only rough for a transition metal's ions, is 0.50 eV for e⁻ + TiClI → TiCl + I⁺ + 2 e⁻.", "The methods disagree on the spin of TiClI⁻: the doublet is lower in ωB97M-V, by up to 0.04 eV. The relaxed TiClI⁻ is taken as the quartet in every method."]}, "run_times": ["search over shapes, conformers and spins, with the learned potential OrbMol-v2 (3 atoms): 11 s on 4 vCPUs (AMD EPYC).", "ωB97X-D3(BJ) relaxations of a neutral species, with its vibrations, and its single points in four functionals and with spin–orbit coupling, and its ions at that structure, its Hartree–Fock orbitals and its dipole in small fields, in PySCF, 5 runs (1 to 3 atoms): 20 to 804 s each on 4 vCPUs (AMD EPYC).", "CCSD(T) in a quadruple-zeta basis, in PySCF, 3 runs (3 atoms): 327 to 860 s each on 8 vCPUs (AMD EPYC, Intel Xeon).", "search over the ions' shapes, conformers and spins, with the learned potential OrbMol-v2 (3 atoms): 18 s on 4 vCPUs (AMD EPYC).", "ωB97X-D3(BJ) relaxations of a cation, with its vibrations, and its single points in four functionals and with spin–orbit coupling, in PySCF, 5 runs (1 to 3 atoms): 14 to 565 s each on 4 vCPUs (AMD EPYC).", "ωB97X-D3(BJ) relaxations of an anion, with its vibrations, and its single points in four functionals and with spin–orbit coupling, in PySCF, 5 runs (1 to 3 atoms): 13 to 1,078 s each on 4 vCPUs (AMD EPYC).", "CCSD(T) in a quadruple-zeta basis, in PySCF, 12 runs (1 to 2 atoms): 6 to 254 s each on 4 vCPUs (AMD EPYC, Intel Xeon)."]}